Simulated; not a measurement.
{"formula": "KAu2F7", "space_group": "C2/c", "property": "Mössbauer parameters", "of": {"nucleus": "197Au"}, "method": {"name": "r²SCAN", "program": "dft", "known_error": "Those of linear gold(I) were 11 to 38% too small, and those of square-planar gold(III) up to 1.9 mm/s off, most of all where the measured one is near zero."}, "notes": ["Spin–orbit coupling is left out, which can move the gradients at and beside Au. In our tests it moved some heavy elements' by next to nothing, and Bi's in Bi₂Se₃ by over half.", "The remaining notes are on the crystal's structure and ground state.", "In our tests on compounds of Rh, Ir, Pd, Pt or Au with oxygen or a halogen, the gap in r²SCAN was typically 30 to 50% narrower than HSE06's, which may itself be too wide.", "With spin–orbit coupling a gap in r²SCAN is usually too narrow, so it needn't be nearer the real one than the gap without."], "caution": "The crystal's structure or ground state is in some doubt; see the notes after the results.", "structure": {"cell": {"a": 10.484, "b": 9.325, "c": 7.337, "beta": 109.67}, "sites": [["K", "4e", 0, 0.1726, 0.25], ["Au", "8f", 0.1799, 0.4174, 0.8603], ["F", "4e", 0, 0.6795, 0.25], ["F", "8f", 0.1427, 0.0039, 0.0317], ["F", "8f", 0.0995, 0.4186, 0.4388], ["F", "8f", 0.2627, 0.2513, 0.7905]], "relaxed_in": "r²SCAN", "starting_structure": "a guess, made by putting other elements into another crystal's structure, and relaxing or resizing it with learned potentials"}, "values": {"sites": {"Au": {"isomer_shift_mm_per_s": null, "quadrupole_splitting_mm_per_s": -2.75, "Vzz_1e21_V_per_m2": -24.0, "asymmetry": 0.69, "Vzz_axis": "at 89° to its shortest bond (to F)"}}}, "ground_state": {"method": "r²SCAN", "program": "dft", "energy_above_hull_meV_per_atom": 15, "magnetic_order": "none"}, "notes_on_the_results": {"notes": ["The parameters are for atoms at rest. Velocities are for the γ ray of 77.3 keV. The splitting has the sign of eQVzz, for the ground level's tabulated quadrupole moment Q of +547 mb (Stone, IAEA, INDC(NDS)-0833, 2021).", "At Au the isomer shift comes out as −0.80 mm/s.", "By Löwdin's projections in the DFT code, Au's d orbitals hold 8.82 electrons, and dxy + dx²−y² − (dxz + dyz)/2 − dz² is −0.90, with z along the axis of Vzz. These counts move charge from anions to cations, so they compare only between sites with like neighbours, and to about 0.03 electron. A positive imbalance makes Vzz more positive, but uneven p orbitals, which aren't counted, often outweigh it.", "The isomer shift is against a source in Pt, from the density at the nucleus by a straight line that is fitted to the measured shifts of 12 sites. It misses those by nearly a fifth of their range, so the shift isn't given as a value.", "The remaining notes are on the crystal's structure and ground state.", "The crystal's relaxation moved far from the starting structure."]}, "run_times": {"this_property": ["r²SCAN single point with electric field gradients (20 atoms, 120 k-points): 53 s on 4 vCPUs (Intel Xeon).", "r²SCAN single point (20 atoms, 120 k-points): 17 s on 16 vCPUs (AMD EPYC).", "Together these used 8.1 vCPU-minutes."]}}